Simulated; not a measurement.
{"formula": "C5H7BrO2Pd", "space_group": "P-1", "property": "spin–orbit splittings at the band edges", "method": {"name": "r²SCAN with spin–orbit coupling", "program": "dft", "known_error": "In our tests on 11 semiconductors with no atom heavier than tellurium, r²SCAN's split-off energies were typically 5% under the measured ones (in Carrier and Wei, arXiv:cond-mat/0403409), while its gaps are usually too narrow, and its spin splittings have had only one test against measurement (Sakano et al., arXiv:1205.3005)."}, "notes": ["The bands, and so the gap, were made self-consistent with spin–orbit coupling, with no atom moved.", "The crystal has an inversion, which with time reversal keeps every level twofold, so no band's spins are split.", "Coordinates of k are in the reciprocal axes of the conventional cell.", "The remaining notes are on the crystal's structure and ground state.", "In a crystal of molecules, the gap in r²SCAN+rVV10 was typically 35 to 45% narrower than by G₀W₀ in our tests."], "values": {"r²SCAN_gap_without_the_coupling_eV": 2.47, "r²SCAN_gap_with_the_coupling_eV": 2.44, "valence_top_at": "zone-boundary point k = (0, 0.5, 0)", "conduction_bottom_at": "near k = (−0.12, 0.17, 0.08)", "valence_spin_splitting_meV": 0, "valence_spin_splitting_coefficient_α_eV_Å": 0, "conduction_spin_splitting_meV": 0, "conduction_spin_splitting_coefficient_α_eV_Å": 0}, "structure": {"cell": {"a": 4.87, "b": 6.051, "c": 12.05, "alpha": 84.97, "beta": 80.33, "gamma": 85.82}, "sites": [["Pd", "2i", 0.1592, 0.1031, 0.1075], ["H", "2i", 0.0692, 0.3951, 0.2728], ["H", "2i", 0.2183, 0.5144, 0.5571], ["H", "2i", 0.2594, 0.2866, 0.4684], ["H", "2i", 0.4187, 0.9422, 0.2669], ["H", "2i", 0.436, 0.271, 0.5857], ["H", "2i", 0.3676, 0.7477, 0.8753], ["H", "2i", 0.4077, 0.5073, 0.1032], ["C", "2i", 0.0121, 0.0245, 0.6415], ["C", "2i", 0.2309, 0.0517, 0.2769], ["C", "2i", 0.2396, 0.2803, 0.2404], ["C", "2i", 0.2466, 0.3351, 0.5541], ["C", "2i", 0.4295, 0.3411, 0.1433], ["O", "2i", 0.0048, 0.2465, 0.6255], ["O", "2i", 0.1999, 0.9028, 0.5967], ["Br", "2i", 0.1225, 0.2246, 0.9048]], "relaxed_in": "r²SCAN+rVV10", "starting_structure": "a measured one from the Crystallography Open Database"}, "ground_state": {"method": "r²SCAN+rVV10", "program": "dft", "energy_above_hull_meV_per_atom": 204, "magnetic_order": "none"}, "notes_on_the_results": {"notes": ["Without the coupling, neither edge is a threefold level that lies clear of the other bands, so no split-off energy is given."]}, "run_times": {"this_property": ["r²SCAN single point, 2 runs (32 atoms): 5 s (32 k-points) and 10 s (126 k-points) on 16 vCPUs.", "r²SCAN single point with band energies, 3 runs (32 atoms, 32 k-points): from 4 s (bands at 15 k-points) to 14 s (bands at 134 k-points) on 16 vCPUs (AMD EPYC), summing to 25 s.", "r²SCAN+SOC single point with band energies (32 atoms, 32 k-points, with a search for the band edges over many further k-points): 25 s on 16 vCPUs (AMD EPYC).", "Together these used 17 vCPU-minutes."]}}